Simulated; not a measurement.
{"formula": "CaZnF4", "space_group": "I4_1/amd", "property": "large polarons", "method": {"name": "r²SCAN, by Fröhlich's model and Feynman's solution of it, from the band masses, the Born charges and the vibrations at Γ", "program": "dft", "known_error": "In our tests on six simple semiconductors and halides, the electrons' coupling lay within 20% of the value that follows from measurements in five (listed by Devreese, arXiv:cond-mat/0004497) and was half of it in CuCl (whose measured phonon we took from memory), and holes, edges of d or f bands and compounds of Pb, Bi or Po weren't tested."}, "notes": ["Masses are in electron masses, at the polar phonons' energy from each band edge, and α is the Fröhlich coupling. The model leaves out short-range forces, which can trap a carrier whatever its α.", "Here k is in the reciprocal vectors of the cell that is given.", "The remaining notes are on the crystal's structure and ground state.", "The gap of a halide in r²SCAN is typically 25 to 35% too narrow, by our tests."], "caution": "Some of these results are doubtful; see the notes after them.", "structure": {"origin_choice": 2, "cell": {"a": 7.161, "c": 6.854}, "sites": [["Ca", "4a", 0, 0.75, 0.125], ["Zn", "4b", 0, 0.25, 0.375], ["F", "16h", 0, 0.0639, 0.1788]], "relaxed_in": "r²SCAN", "starting_structure": "a calculated one from the Alexandria database"}, "values": {"electron_frohlich_coupling": 4.99, "electron_polaron_binding_meV": 235, "electron_polaron_mass_m_e": 2.5, "hole_frohlich_coupling": 16.0, "hole_polaron_binding_meV": null, "hole_polaron_mass_m_e": null, "mean_longitudinal_polar_phonon_meV": 44}, "ground_state": {"method": "r²SCAN", "program": "dft", "energy_above_hull_meV_per_atom": 79, "magnetic_order": "none"}, "notes_on_the_results": {"notes": ["ε∞ is 2.10 and ε₀ is 7.53, and 1/ε∞ − 1/ε₀, as a mean over directions, is 0.343. The longitudinal polar modes that screen most lie between 18 and 70 meV. One mean stands for them only roughly.", "Electrons, at Γ: the conductivity mass is 0.64, and α uses ⟨√m⟩² = 0.64. Summed over the polar modes, α is 4.99, and with a mean phonon of 44 meV the length √(ħ/2mω) is 11.7 Å. The polaron is bound by 235 meV, and its mass is 2.5.", "Holes, at a point near k = (0.1, 0, 0.19): the conductivity mass is 4.9, and α uses ⟨√m⟩² = 6.7, over 2 bands. Summed over the polar modes, α is 16.05, and with a mean phonon of 44 meV the length √(ħ/2mω) is 3.6 Å. The polaron is bound by 1320 meV, and its mass is 5800. The bands' mixing, which is left out, would make the polaron heavier. By direction and band, the masses run from about 1.8 to 23 or more, so one mass stands for them only roughly. The polaron's binding and mass count as no value, since so strongly coupled a carrier may well trap itself and hop, which a large polaron's model doesn't describe. At 0.75 Å⁻¹ from this edge the band is still within 0.04 eV of it, so these carriers' values are rough.", "Each band within 0.12 eV of an edge is calculated out to 0.4 Å⁻¹ from it, and interpolated smoothly between the calculated directions. The conductivity mass is from the carriers' mean squared speed in those bands, by Boltzmann's weights. Their kT is set to two fifths of the phonons' energy, so that a parabolic band's current would be carried at that energy.", "For the coupling and the range of masses, a band is taken as a parabola in each direction, which understates α and the polaron's mass where it flattens further out. Where it doesn't reach the phonons' energy, the parabola is fitted where it comes nearest to that, and is rough. In the coupling, a split-off band counts by its Boltzmann factor at 300 K, or is left out if it's over 0.04 eV away and flat in some direction. A polaron's mass is the conductivity mass times the factor that Feynman's whole solution gives for the ellipsoid that best fits its band.", "The lowest vibration at Γ, at 24 cm⁻¹, is too near zero to tell whether the crystal would distort.", "The remaining notes are on the crystal's structure and ground state.", "Another structure of this formula, a measured one (COD 1529060) in space group I4_1/a, lies 66 meV per atom below the crystal."]}, "run_times": {"this_property": ["r²SCAN DFPT Γ-point phonons, permittivity and Born charges with their ground state (12 atoms, 4×4×4 k-mesh, further k-points of its own for the field's response): 17 s on 16 vCPUs (Intel Xeon).", "r²SCAN single point with band energies, 2 runs (12 atoms, 4×4×4 k-mesh): 7 s (bands at 1 k-point) and 16 s (bands at 49 k-points) on 4 vCPUs (Intel Xeon).", "r²SCAN single point with band energies (12 atoms, 4×4×4 k-mesh, bands at 197 k-points): 8 s on 16 vCPUs (Intel Xeon).", "Together these used 8.2 vCPU-minutes."]}}